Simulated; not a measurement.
{"formula": "Sc0.733Sr0.267Ge", "space_group": "Cmcm", "property": "random alloy", "of": {"alloy": "Sc1-xSrxGe", "x": 0.267}, "method": {"name": "r²SCAN on a special quasirandom cell of 60 atoms, at 0 K and without the entropy of mixing", "program": "The DFT code, and icet 4.0 for the arrangement", "known_error": "We have no test on such alloys, and in our tests on eight alloys of two metals, the mixing energy missed the measured or fitted one by 17 meV per atom on average, and by 48 in Cu–Au."}, "notes": ["Neither end member was found to have moments, and the cell was calculated without spin.", "The formation energy is relative to hcp Sc (ferromagnetic in r²SCAN, unlike the real metal; the moments lower that metal by about 40 meV per Sc atom), fcc Sr (ferromagnetic in r²SCAN, unlike the real metal; the moments lower that metal by about 8 meV per Sr atom) and diamond Ge."], "values": {"mixing_energy_meV_per_atom": 127.3, "interaction_parameter_eV_per_shared_site": 1.302, "formation_energy_eV_per_atom": -0.721, "density_g_per_cm3": 5.0, "volume_Å3_per_atom": 21.43, "volume_above_vegards_law_percent": 0.1}, "structure": {"cell": {"a": 4.21, "b": 10.499, "c": 3.878}, "sites": [[{"Sc": 0.733, "Sr": 0.267}, "4c", 0, 0.1362, 0.25], ["Ge", "4c", 0, 0.4145, 0.25]], "relaxed_in": "r²SCAN", "starting_structure": "one between the relaxed ScGe and SrGe, both begun in the structure of ScGe, which is a calculated one from the Materials Project"}, "ground_state": {"method": "r²SCAN", "program": "dft", "energy_above_hull_meV_per_atom": 127}, "notes_on_the_results": {"notes": ["The mixing energy takes the end members on the cell's own k-points, and would be 127.4 meV per atom with them on their usual meshes. In our tests on small cells of metals, the k-points left errors of up to 4 meV per atom in the mixing energy.", "The structure is the supercell's average, in ScGe's symmetry, and the atoms lie up to 0.34 Å from its sites. A learned potential took the relaxation's first steps, and DFT finished it."]}, "run_times": {"this_property": ["r²SCAN single point, 8 runs (4 atoms): from 4 s (400 k-points, light settings) to 10 s (400 k-points, spin-polarised, light settings) on 4 vCPUs, summing to 63 s.", "r²SCAN single point, 3 runs: from 14 s (4 atoms, 1,200 k-points) to 4.2 min (60 atoms, 80 k-points) on 16 vCPUs (AMD EPYC), summing to 4.7 min.", "r²SCAN relaxation, 4 runs (4 atoms): from 6 s (480 k-points, 5 steps) to 13 s (336 k-points, 5 steps) on 4 vCPUs (AMD EPYC), summing to 38 s.", "r²SCAN relaxation, 3 runs: from 9 s (4 atoms, 2,880 k-points, 5 steps) to 4.6 min (60 atoms, 36 k-points, 6 steps) on 16 vCPUs (AMD EPYC), summing to 5.1 min.", "r²SCAN single point with band energies, 4 runs (4 atoms): from 8 s (384 k-points, bands at 25 k-points) to 25 s (576 k-points, bands at 462 k-points) on 4 vCPUs, summing to 62 s.", "r²SCAN single point with band energies (4 atoms, 384 k-points, bands at 1,075 k-points): 12 s on 16 vCPUs (AMD EPYC).", "The learned potential PET-MAD, first guess at the structure, which DFT may not use (4 atoms): 12 s on 4 vCPUs (AMD EPYC).", "The learned potential PET-MAD, relaxations of the shaken end members, with the choice of their supercell (60 atoms): 23 s on 4 vCPUs (Intel Xeon).", "icet and the learned potential PET-MAD, search for a special quasirandom structure, and its relaxation to start DFT from (60 atoms): 42 s on 4 vCPUs (Intel Xeon).", "Together these used 2.9 vCPU-hours.", "Its runs, timed or not, include those on its pure end members."]}}